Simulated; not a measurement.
{"formula": "C16H38Cl2CuN6O8", "space_group": "P-1", "property": "relaxed structure and formation energy", "method": {"name": "r²SCAN+rVV10", "program": "dft", "known_error": "On molecular and organic crystals with hydrogen in our tests, none with a Hubbard U, it put 14 formation energies 0.1 eV per atom below their measured enthalpies, and made volumes 5% too small, on average. Its competing phases and elements may have used any of our builds. Put on one zero, their energies agreed within 0.13 meV per atom in nine of ten, but about one magnetic run in fifty ended in another state."}, "notes": ["The hull is built from a list of measured and predicted phases of these elements, in the same method. Most of those were relaxed by a learned potential and then loosely by DFT, which in a few left the potential's cell as it was.", "In our tests the cohesive energies of 22 transition metals missed by 0.4 eV per atom on average, and a compound carries its elements' errors in proportion.", "The formation energy leaves out zero-point energy, which matters with so much hydrogen, and in our tests those of compounds rich in N–H bonds lay 0.06 to 0.19 eV per atom below their measured enthalpies.", "The cohesive energy is relative to free atoms, and not to free molecules.", "An organic compound can lie far above the hull and still keep, since its bonds change only over high barriers.", "The groups are judged by their atoms' distances, and leave out bonds to metals.", "A label such as N1 counts that element's sites, in the structure's order.", "The formation energy is relative to N₂ molecules, H₂ molecules, fcc Cu, graphite, O₂ molecules and Cl₂ molecules.", "Our list of phases has no other structure of this formula, so none was compared.", "Without a U, the gap in r²SCAN+rVV10 of a compound with moments on an open d shell can be several times too narrow.", "r²SCAN+rVV10 can choose the wrong magnetic order, or give one to a crystal that really has none."], "caution": "Some of these results are doubtful; see the notes after them.", "values": {"formation_energy_eV_per_atom": -0.184, "energy_above_hull_meV_per_atom": 391, "cohesive_energy_eV_per_atom": 3.99, "band_gap_eV": 1.64, "gap_is_direct": false, "least_direct_gap_eV": 2.55, "density_g_per_cm3": 1.64, "volume_Å3_per_atom": 8.25, "magnetic_order": "ferromagnetic", "kind_of_order_is_decided_in_this_method": false, "net_moment_μB_per_formula_unit": 1.0, "covalent_groups_of_non_metals_per_formula_unit": {"C16H38N6": 1, "ClO4": 2}, "dimensions_of_bonding": 0, "is_polar": false, "nearest_neighbours_Å": {"N–H": 1.02, "H–C": 1.09, "N–C": 1.43, "O–Cl": 1.44, "N–Cu": 2.0}, "neighbours": {"N1 and N3": "1 H at 1.02 Å, 2 C at 1.47 to 1.49 Å (C–N–C 112 to 114°) and 1 Cu at 2.00 to 2.01 Å", "N2": "3 C (2 at 1.43 and 1 at 1.47 Å)", "H1, H2, H4, H5, H6, H7, H8, H9, H10, H11, H13, H14, H15, H16, H17, H18 and H19": "1 C at 1.09 to 1.10 Å", "H3 and H12": "1 N at 1.02 Å, facing 1 O at 2.01 to 2.12 Å (N–H···O 137 to 156°)", "Cu": "4 N (2 at 2.00 and 2 at 2.01 Å) and 2 O at 2.59 Å", "C1 and C6": "2 H at 1.09 to 1.10 Å (109° apart) and 2 N at 1.43 to 1.49 Å (N–C–N 113 to 114°)", "C2 and C7": "2 H at 1.09 to 1.10 Å (107° apart) and 2 C at 1.52 to 1.53 Å (C–C–C 112°)", "C3": "3 H at 1.09 Å and 1 C at 1.53 Å", "C4, C5 and C8": "2 H at 1.09 to 1.10 Å (106 to 109° apart), 1 N at 1.47 to 1.48 Å and 1 C at 1.52 Å (N–C–C 107 to 113°)", "O1": "1 Cl at 1.46 Å and 1 Cu at 2.59 Å (Cl–O–Cu 122°)", "O2, O3 and O4": "1 Cl at 1.44 to 1.45 Å", "Cl": "4 O (1 at 1.44, 2 at 1.45 and 1 at 1.46 Å)"}, "shortest_distances_of_other_pairs_Å": {"Cu–C": 2.79}, "lowest_mixture_of_other_formulas": [{"formula": "NH3·H2O", "space_group": "Pbca", "share_of_atoms": 0.394, "formation_energy_eV_per_atom": -0.675}, {"formula": "C", "share_of_atoms": 0.218}, {"formula": "H2O", "space_group": "R-3", "share_of_atoms": 0.169, "formation_energy_eV_per_atom": -1.067, "structure_is_from": "the Materials Project"}, {"formula": "NH4Cl", "space_group": "P-43m", "share_of_atoms": 0.169, "formation_energy_eV_per_atom": -0.706, "structure_is_from": "the Materials Project"}, {"formula": "CH4", "space_group": "I-43m", "share_of_atoms": 0.035, "formation_energy_eV_per_atom": -0.258, "structure_is_from": "the Materials Project"}, {"formula": "Cu", "share_of_atoms": 0.014}], "energy_above_that_mixture_meV_per_atom": 391}, "structure": {"cell": {"a": 8.092, "b": 8.302, "c": 9.913, "alpha": 93.84, "beta": 95.6, "gamma": 117.04}, "sites": [["N", "2i", 0.0744, 0.1473, 0.8428], ["N", "2i", 0.226, 0.0278, 0.3045], ["N", "2i", 0.2718, 0.1297, 0.0784], ["H", "2i", 0.0112, 0.9392, 0.6849], ["H", "2i", 0.0235, 0.1426, 0.6285], ["H", "2i", 0.0426, 0.2515, 0.8632], ["H", "2i", 0.0896, 0.667, 0.3695], ["H", "2i", 0.1163, 0.3982, 0.4395], ["H", "2i", 0.2651, 0.8233, 0.1881], ["H", "2i", 0.259, 0.2769, 0.2524], ["H", "2i", 0.2628, 0.8317, 0.4961], ["H", "2i", 0.2653, 0.5418, 0.5857], ["H", "2i", 0.3168, 0.1252, 0.8142], ["H", "2i", 0.3361, 0.344, 0.7944], ["H", "2i", 0.3274, 0.0449, 0.0531], ["H", "2i", 0.3166, 0.3902, 0.0439], ["H", "2i", 0.3368, 0.5914, 0.2889], ["H", "2i", 0.3394, 0.4109, 0.4835], ["H", "2i", 0.4545, 0.9786, 0.3095], ["H", "2i", 0.4638, 0.2457, 0.261], ["H", "2i", 0.4933, 0.7352, 0.4325], ["H", "2i", 0.5101, 0.348, 0.0219], ["Cu", "1a", 0, 0, 0], ["C", "2i", 0.0263, 0.9515, 0.2951], ["C", "2i", 0.2399, 0.7601, 0.394], ["C", "2i", 0.2626, 0.4903, 0.4808], ["C", "2i", 0.2806, 0.2293, 0.8542], ["C", "2i", 0.3015, 0.8973, 0.2921], ["C", "2i", 0.3116, 0.1797, 0.2298], ["C", "2i", 0.3443, 0.6465, 0.3945], ["C", "2i", 0.3578, 0.2896, 0.0046], ["O", "2i", 0.0085, 0.708, 0.8984], ["O", "2i", 0.1617, 0.5327, 0.8421], ["O", "2i", 0.1883, 0.7736, 0.716], ["O", "2i", 0.3397, 0.8387, 0.9436], ["Cl", "2i", 0.174, 0.7124, 0.8493]], "relaxed_in": "r²SCAN+rVV10", "before_relaxation": {"source": "a measured one from the Crystallography Open Database", "space_group": "P-1", "cell": {"a": 8.223, "b": 8.36, "c": 10.039, "alpha": 92.87, "beta": 96.12, "gamma": 116.6}, "sites": [["N", "2i", 0.0709, 0.1493, 0.8451], ["N", "2i", 0.2247, 0.0222, 0.3011], ["N", "2i", 0.2678, 0.1261, 0.0766], ["H", "2i", 0.0052, 0.9555, 0.6881], ["H", "2i", 0.0145, 0.1388, 0.6406], ["H", "2i", 0.0401, 0.251, 0.8611], ["H", "2i", 0.1067, 0.6782, 0.3721], ["H", "2i", 0.1338, 0.4096, 0.4481], ["H", "2i", 0.2593, 0.8265, 0.1992], ["H", "2i", 0.2654, 0.2626, 0.2508], ["H", "2i", 0.2662, 0.8217, 0.484], ["H", "2i", 0.2749, 0.539, 0.5749], ["H", "2i", 0.3106, 0.1402, 0.8181], ["H", "2i", 0.3214, 0.3351, 0.8036], ["H", "2i", 0.3221, 0.0443, 0.0535], ["H", "2i", 0.3242, 0.3821, 0.0385], ["H", "2i", 0.3289, 0.5888, 0.3003], ["H", "2i", 0.3328, 0.4188, 0.4806], ["H", "2i", 0.4359, 0.9586, 0.3041], ["H", "2i", 0.4432, 0.2303, 0.2541], ["H", "2i", 0.4723, 0.7171, 0.4266], ["H", "2i", 0.4876, 0.3328, 0.0156], ["Cu", "1a", 0, 0, 0], ["C", "2i", 0.0278, 0.9466, 0.291], ["C", "2i", 0.2409, 0.7567, 0.3931], ["C", "2i", 0.2636, 0.4884, 0.4822], ["C", "2i", 0.2744, 0.2295, 0.8552], ["C", "2i", 0.3, 0.8919, 0.291], ["C", "2i", 0.3084, 0.1731, 0.2267], ["C", "2i", 0.3401, 0.6406, 0.3937], ["C", "2i", 0.3525, 0.286, 0.0034], ["O", "2i", 0.017, 0.7215, 0.8965], ["O", "2i", 0.1587, 0.5385, 0.8461], ["O", "2i", 0.1898, 0.7751, 0.718], ["O", "2i", 0.339, 0.839, 0.9391], ["Cl", "2i", 0.1754, 0.7164, 0.8497]]}}, "measured": ["Measured at 100 K: a = 8.223 Å, b = 8.360 Å, c = 10.039 Å, α = 92.87°, β = 96.12° and γ = 116.60° (Kim et al., Acta Crystallographica E, 2015; COD 2240382). The relaxed volume is 4.0% smaller. In the measured cell, the relaxed fractional coordinates put every atom but H within 0.11 Å of its measured place, and every H within 0.18 Å. A measured place of H is often rough, above all where it was found with X-rays, which hardly see H and put it too near the atom that it is bonded to."], "notes_on_the_results": {"notes": ["DFT reaches this structure both by itself and after a learned potential has taken the relaxation's first steps. No distortion of lower symmetry was looked for, except any that an order of spins or orbitals brings, so the crystal may be unstable against one.", "Through its 4 N and 2 O, Cu shares corners with 2 Cl. Through its 4 O, Cl shares a corner with 1 Cu. That count leaves out C.", "The strongest bonds, judged by their lengths, form separate CuC₁₆N₆H₃₈ and ClO₄ groups, and the shortest contact between those is H–O at 2.01 Å. Between atoms other than H it is Cu–O at 2.59 Å.", "The magnetic order is undecided, since the lowest states are too close to rank with confidence. The spins lie 8.1 Å or more apart and hardly couple, so they would be paramagnetic at all but the lowest temperatures.", "The band gap runs from the top of the valence bands at the zone-boundary point k = (0, 0, 0.5) in the majority spin to the bottom of the conduction bands at the zone-boundary point k = (0, 0.5, 0) in the other. The least direct gap within one spin lies at the zone-boundary point k = (0.5, −0.5, 0). Here k is in the reciprocal axes of the conventional cell."]}, "run_times": {"relaxation_and_ground_state": ["The learned potential PET-MAD, first guess at the structure, which DFT may not use (71 atoms): 44 s on 4 vCPUs (Intel Xeon).", "r²SCAN+rVV10 single point, 17 runs: from 8 s (71 atoms, 18 k-points, spin-polarised, light settings) to 55 s (71 atoms, 18 k-points, spin-polarised) on 16 vCPUs, summing to 5.4 min.", "r²SCAN+rVV10 relaxation, 6 runs (spin-polarised): from 21 s (71 atoms, 12 k-points, 10 steps) to 98 s (71 atoms, 18 k-points, 12 steps) on 16 vCPUs, summing to 5.1 min.", "r²SCAN+rVV10 single point with band energies, 2 runs (71 atoms, 80 k-points, spin-polarised): 50 s (bands at 59 k-points) and 3.4 min (bands at 97 k-points) on 16 vCPUs.", "Together these used 4.0 vCPU-hours."]}}